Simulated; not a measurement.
{"subject": "Segregation of Nb to the coincidence interface of Cu(111) with Ta-terminated WC-type TaN(0001)", "series": ["Guests at the coincidence interface of Cu(111) with Ta-terminated WC-type TaN(0001), in which the guest changes", "Nb at the interfaces of Cu (fcc), in which the other material or the faces that meet changes"], "method": "Plane-wave PAW r²SCAN, at a cutoff of 510 eV, with no spin–orbit coupling, zero-point energy or entropy. The periodic cell has 147 sites and one guest for every 0.66 nm² of the interface, 8.8 Å from its images. Its size is fixed, and its second interface, whose atoms are held, is 14.7 Å away across the Cu. The learned potential PET-MAD proposed forms at the interface from 19 starts. r²SCAN relaxed 6 of those forms, mostly the likeliest to be lowest. The perfect crystal, in a cell of 108 sites, was searched likewise. The starts had the guest both on sites and in holes, and an atom that it replaces goes to the perfect crystal. A guest beside a vacancy wasn't tried, and a large one may lie lower there. Nor was it tried on the sites of the TaN or inside that, where it may lie lower. Relaxations ran to 0.015 eV/Å, looser than the program's default, on 6 k-points with a Gaussian smearing of 0.25 eV. Each energy is a single point on 33 k-points, at a smearing of 0.15 eV, with a search for lower electronic states, extrapolated to no smearing. In those the program solves a few k-points and interpolates to the rest, which isn't its default, and the search's trials take a coarser mesh. The other cells' meshes are about as dense. The other methods are such single points on r²SCAN's lowest structures, scaled to their own volume of Cu: PBEsol (480 eV, lengths × 0.9964) and RPBE (480 eV, lengths × 1.0269). Neighbours are an element's atoms up to 1.25 times as far as its nearest. A segregation energy is a form's energy less that of the guest's lowest form in the perfect crystal, so a negative one means that the interface binds it. Whether the guest would dissolve or precipitate isn't tested.", "known_errors": "In our tests on 6 cases at interfaces, twice the area moved the lowest segregation energy by 0.04 eV on average (8% of the mean size, and at most 0.11 eV), and the change in the work of separation by 0.07 eV on average (8% of the mean size, and at most 0.18 eV). Harder searches on other potentials found a form over 0.05 eV lower, in the bulk or at the interface, in none of 20 random cases, and on the faces in 4 of 20. None of those tests had a compound wire or SiO2. ", "lab_check": "Too few measurements could be compared to pass or fail our segregation energies at interfaces. Against the only one, a loosely measured enthalpy at Al's interface with Al₂O₃, r²SCAN bound the guest too weakly, by 57% of the measured size.", "clean_interface": {"method": "r²SCAN", "surface_cells_of_wire_and_partner": [4, 3], "angle_between_their_shortest_lattice_vectors_deg": 30.0, "wire_strain_percent": 0, "partner_principal_strains_percent": [-0.6, -0.6], "wire_thickness_A": 14.7, "partner_thickness_A": 11.0, "wire_atoms_in_a_full_layer": 12, "wire_atoms_added_at_the_interface": 0, "wires_outer_layers": [{"atoms": 12, "spacing_from_the_partners_first_layer_A": 2.31}], "pairs_across_the_interface": {"Cu-N": {"shortest_A": 3.84}, "Cu-Ta": {"shortest_A": 2.54, "within_3.62_A": {"pairs_per_nm2": 54.2, "mean_A": 2.9}}}, "work_of_separation_J_m2": 3.86, "work_of_parting_one_layer_within_the_wire_J_m2": 3.1, "found_by": "learned potentials' searches over translations and the number of the wire's atoms, with the lowest forms relaxed in r²SCAN. The orientation and termination were chosen, and the interface was kept sharp."}, "in_the_perfect_crystal": [{"form": "in place of Cu", "r²SCAN": {"site_without_the_guest": {"neighbours": "12 Cu at a mean 2.53 Å", "Voronoi_volume_A3": 11.4}, "guest_to_neighbours_A": {"Cu": [2.59, 2.59, 2.59, 2.59, 2.6, 2.6, 2.6, 2.6, 2.6, 2.6, 2.6, 2.6]}, "guest_Voronoi_volume_A3": 12.4, "largest_move_of_the_host_A": 0.07, "guest_Bader_charge_e": 1.1, "guest_Hirshfeld_moment_muB": 0.0}, "PBEsol": {"guest_Hirshfeld_moment_muB": 0.0}, "RPBE": {"guest_Hirshfeld_moment_muB": 0.0}}], "at_the_interface": [{"form": "in place of Cu, 1.2 Å from the plane (the roomiest site)", "such_places_per_nm2": 13.55, "r²SCAN": {"site_without_the_guest": {"neighbours": "9 Cu at a mean 2.54 Å and 3 Ta at a mean 2.93 Å", "Voronoi_volume_A3": 12.6}, "guest_to_neighbours_A": {"Cu": [2.49, 2.56, 2.62, 2.64, 2.64, 2.64, 2.65, 2.67, 2.68], "Ta": [2.59, 3.16, 3.21]}, "guest_Voronoi_volume_A3": 13.7, "largest_move_of_the_host_A": 0.23, "guest_Bader_charge_e": 0.85, "guest_Hirshfeld_moment_muB": 0.0, "segregation_energy_eV": -0.77}, "PBEsol": {"guest_Hirshfeld_moment_muB": 0.0}, "RPBE": {"guest_Hirshfeld_moment_muB": 0.0}}, {"form": "in place of Cu, 3.2 Å from the plane (the tightest site)", "such_places_per_nm2": 4.52, "r²SCAN": {"site_without_the_guest": {"neighbours": "12 Cu at a mean 2.53 Å", "Voronoi_volume_A3": 11.5}, "guest_to_neighbours_A": {"Cu": [2.56, 2.56, 2.56, 2.6, 2.61, 2.61, 2.61, 2.61, 2.62, 2.62, 2.62, 2.62]}, "guest_Voronoi_volume_A3": 12.4, "largest_move_of_the_host_A": 0.09, "guest_Bader_charge_e": 1.1, "guest_Hirshfeld_moment_muB": 0.0, "segregation_energy_eV": -0.24}}, {"form": "in place of Cu, 1.1 Å from the plane", "such_places_per_nm2": 4.52, "r²SCAN": {"site_without_the_guest": {"neighbours": "9 Cu at a mean 2.54 Å and 3 Ta at a mean 2.82 Å", "Voronoi_volume_A3": 12.3}, "guest_off_that_site_A": 0.35, "guest_to_neighbours_A": {"Cu": [2.48, 2.55, 2.55, 2.63, 2.64, 2.68, 2.69, 2.69, 2.69], "Ta": [2.7, 2.94, 3.02]}, "guest_Voronoi_volume_A3": 13.6, "largest_move_of_the_host_A": 0.66, "guest_Bader_charge_e": 0.78, "guest_Hirshfeld_moment_muB": 0.0, "segregation_energy_eV": -0.24}}, {"form": "in place of Cu, 3.2 Å from the plane", "such_places_per_nm2": 13.55, "r²SCAN": {"site_without_the_guest": {"neighbours": "12 Cu at a mean 2.53 Å", "Voronoi_volume_A3": 11.5}, "guest_to_neighbours_A": {"Cu": [2.56, 2.58, 2.58, 2.59, 2.59, 2.59, 2.59, 2.61, 2.62, 2.62, 2.64, 2.65]}, "guest_Voronoi_volume_A3": 12.5, "largest_move_of_the_host_A": 0.22, "guest_Bader_charge_e": 1.1, "guest_Hirshfeld_moment_muB": 0.0, "segregation_energy_eV": -0.06}}, {"form": "near a site of Cu, whose atom it has pushed into a hole, 1.2 Å from the plane", "such_places_per_nm2": 13.55, "r²SCAN": {"site_without_the_guest": {"neighbours": "9 Cu at a mean 2.54 Å and 3 Ta at a mean 2.93 Å", "Voronoi_volume_A3": 12.6}, "guest_off_that_site_A": 0.87, "guest_to_neighbours_A": {"Cu": [2.4, 2.44, 2.46, 2.51, 2.51, 2.62, 2.71, 2.71, 2.9], "Ta": [2.75, 2.9, 3.43]}, "guest_Voronoi_volume_A3": 13.1, "largest_move_of_the_host_but_for_the_pushed_atom_A": 0.9, "guest_Bader_charge_e": 0.88, "guest_Hirshfeld_moment_muB": 0.0, "segregation_energy_eV": 0.76}}, {"form": "near a site of Cu, whose atom it has pushed into a hole, 1.3 Å from the plane", "such_places_per_nm2": 13.55, "r²SCAN": {"site_without_the_guest": {"neighbours": "9 Cu at a mean 2.54 Å and 3 Ta at a mean 2.93 Å", "Voronoi_volume_A3": 12.6}, "guest_off_that_site_A": 0.74, "guest_to_neighbours_A": {"Cu": [2.43, 2.46, 2.47, 2.52, 2.52, 2.57, 2.69, 2.89, 2.93], "Ta": [2.87, 3.01, 3.13]}, "guest_Voronoi_volume_A3": 13.5, "largest_move_of_the_host_but_for_the_pushed_atom_A": 0.91, "guest_Bader_charge_e": 0.93, "guest_Hirshfeld_moment_muB": 0.0, "segregation_energy_eV": 0.77}}], "lowest_form": {"segregation_energy_eV": {"r²SCAN": -0.77, "PBEsol": -0.66, "RPBE": -0.8}, "agreement": "The methods agree on the sign. In r²SCAN, PBEsol and RPBE the interface binds the guest. They span 0.14 eV, or 18% of the largest."}, "cohesion": {"method": "The cell is parted between its two materials by 13 Å of vacuum, with a dipole correction, and relaxed. The change in the work of separation is the guest's energy on the faces less that in its lowest form at the interface (Rice and Wang's measure), so a positive one strengthens it and a negative one embrittles it. This is ideal brittle parting, with no plasticity, and it matters only as far as the guest gathers there. r²SCAN relaxed 4 of the potential's forms on the faces. The two materials stay joined at the cell's second interface.", "lab_check": "This sort missed its lab check, of the sign of a guest's effect on adhesion. With the guest in the lowest form that counted on either face, r²SCAN (in some cases r²SCAN+rVV10) had the right sign in 12 of 13 cases where it lowers a measured adhesion, and in 6 of 11 where it raises one (3 of 11 before we found values on oxides' faces unsound, and stopped counting them). With the guest kept on the wire's face those were 9 of 13 and 9 of 11. Most of the measurements are loose, and a bare face can be far more reactive than a real one.", "doubts": ["Some of these results are doubtful; see the notes after them."], "with_the_guest_on_the_face_of_the_wire": {"form": "in place of Cu, 1.9 Å beneath the outermost plane of the face of Cu", "r²SCAN": {"site_without_the_guest": {"neighbours": "12 Cu at a mean 2.52 Å", "Voronoi_volume_A3": 11.3}, "guest_to_neighbours_A": {"Cu": [2.56, 2.56, 2.56, 2.59, 2.59, 2.59, 2.59, 2.59, 2.59, 2.67, 2.67, 2.68]}, "guest_Voronoi_volume_A3": 12.4, "largest_move_of_the_host_A": 0.21, "guest_Bader_charge_e": 1.13, "guest_Hirshfeld_moment_muB": 0.0, "change_in_work_function_eV": -0.02, "segregation_energy_eV": -0.06}, "PBEsol": {"guest_Hirshfeld_moment_muB": 0.0}, "RPBE": {"guest_Hirshfeld_moment_muB": 0.0}, "change_in_work_of_separation_eV_per_guest": {"r²SCAN": 0.71, "PBEsol": 0.61, "RPBE": 0.74}, "at_this_coverage": {"r²SCAN": {"J_m2": 0.17, "percent_of_the_clean_work": 4.4}}, "agreement": "The methods agree on the sign. In r²SCAN, PBEsol and RPBE it raises the work of this parting, which isn't the easiest. They span 0.13 eV, or 18% of the largest."}, "with_the_guest_on_the_face_of_the_other_material": {"form": "added, 2.1 Å beyond the outermost plane of the face of TaN", "r²SCAN": {"guest_to_neighbours_A": {"Ta": [2.7, 2.7, 2.7]}, "largest_move_of_the_host_A": 0.04, "guest_Bader_charge_e": -0.16, "guest_Hirshfeld_moment_muB": 1.79, "change_in_work_function_eV": -1.34, "segregation_energy_eV": -0.57}, "PBEsol": {"guest_Hirshfeld_moment_muB": 1.14}, "RPBE": {"guest_Hirshfeld_moment_muB": 1.55}, "change_in_work_of_separation_eV_per_guest": {"r²SCAN": 0.2, "PBEsol": 0.87}, "at_this_coverage": {"r²SCAN": {"J_m2": 0.05, "percent_of_the_clean_work": 1.2}}}, "notes_on_the_results": {"doubts": ["In r²SCAN, on the faces, the cell without the guest is magnetic, which may be an artefact.", "The clean Cu parts more easily within itself, so this isn't where the joint would break, and its own atoms may also gain by staying on the other face."]}}, "structure": {"about": "The lowest form at the interface, relaxed in r²SCAN, in Å, from the guest outwards. The interface is normal to z.", "cell": [[7.585, 4.379, 0.0], [-7.585, 4.379, 0.0], [0.0, 0.0, 25.724]], "atoms": "Nb 0.00 0.00 0.00; Cu 1.25 2.15 0.04; Cu 1.22 0.66 -2.15; Ta -0.54 -0.77 2.41; Cu 2.61 -0.23 0.03; Cu -1.59 2.10 0.01; Cu 1.01 -2.43 -0.01; Cu -2.63 -0.25 0.00; Cu -1.43 0.64 -2.14; Cu -0.13 -1.58 -2.14; Cu -1.37 -2.30 0.07; Ta 2.00 0.74 2.33; Ta -0.48 2.17 2.32; Cu -0.13 2.76 -2.05; Cu 2.37 -1.58 -2.05; Cu -2.63 -1.59 -2.08; Ta 2.04 -2.17 2.32; N 0.33 0.72 3.81; Ta -3.04 0.75 2.33; Cu -0.06 4.09 0.04; Cu 3.57 2.05 -0.02; Cu 2.42 2.85 -2.10; Cu 3.70 0.64 -2.10; Ta -0.52 -3.65 2.33; Cu -0.11 1.37 -4.17; Cu 1.15 -0.82 -4.17; Ta -3.03 -2.20 2.32; N 0.35 -2.21 3.82; Cu -3.93 2.06 0.04; Cu -1.38 -0.81 -4.17; Cu -3.89 0.65 -2.11; N -2.23 -0.73 3.82; N 2.85 -0.73 3.80; N -2.19 2.18 3.79; Cu 2.44 1.39 -4.18; Cu 5.06 0.03 -0.03; Cu -5.08 0.00 -0.04; Cu -2.65 1.39 -4.18; Ta 4.54 -0.75 2.32; Cu -0.11 -3.02 -4.18; N 2.86 2.18 3.80; N 0.33 3.65 3.79; Ta -0.52 -0.74 5.24; Cu 4.90 -1.52 -2.08; Cu 1.14 3.55 -4.15; Cu 3.66 -0.82 -4.15; Cu -1.38 3.56 -4.13; Ta 2.02 0.72 5.23; Ta -0.51 2.18 5.22; Cu -3.89 -0.81 -4.15; Ta 2.02 -2.20 5.22; Ta -3.05 0.72 5.22; Ta -5.58 -0.75 2.32; N -4.73 0.73 3.78; Cu -0.11 -0.07 -6.22; Ta -0.51 -3.66 5.22; Ta -3.05 -2.20 5.22; Cu 4.96 1.37 -4.15; N 5.38 0.72 3.79; Cu 6.26 0.63 -2.09; Cu 1.16 2.12 -6.22; Cu 2.42 -0.07 -6.22; Cu -1.37 2.12 -6.22; Cu 1.16 -2.26 -6.22; N 0.33 0.72 6.67; Cu -2.64 -0.07 -6.22; Cu -1.37 -2.26 -6.22; Cu -5.17 1.37 -4.14; Cu -6.44 0.59 -2.09; Ta 4.54 -0.74 5.22; N 0.33 -2.20 6.67; N -2.20 -0.74 6.67; N 2.86 -0.74 6.67; N -2.20 2.18 6.67; Cu 3.70 2.12 -6.22; Cu -0.11 4.30 -6.22; N 2.86 2.18 6.67; N 0.33 3.64 6.67; Cu -3.91 2.12 -6.22; Ta -5.57 -0.74 5.22; Cu 4.95 -0.07 -6.21; Cu -5.17 -0.07 -6.21; Ta -0.51 -0.74 8.12; N -4.73 0.72 6.67; Cu 1.15 0.68 -8.28; Ta 2.01 0.71 8.12; Cu -0.10 -1.52 -8.28; Cu -1.37 0.68 -8.28; Ta -0.52 2.18 8.12; N 5.38 0.72 6.67; Ta 2.01 -2.20 8.12; Ta -3.04 0.72 8.12; Cu 2.43 -1.50 -8.28; Cu -0.10 2.87 -8.28; Cu -2.63 -1.50 -8.28; Ta -0.51 -3.66 8.12; Ta -3.04 -2.20 8.12; Cu 2.43 2.86 -8.27; Cu 3.69 0.68 -8.28; Cu -2.63 2.86 -8.27; Cu 1.16 -3.70 -8.28; Cu -3.91 0.67 -8.27; Ta 4.54 -0.74 8.12; N 0.32 0.71 9.54; N 0.33 -2.21 9.54; N -2.20 -0.74 9.54; Ta -5.57 -0.74 8.11; N 2.85 -0.74 9.54; N -2.20 2.17 9.54; N 2.86 2.17 9.54; N 0.32 3.64 9.54; Cu 6.21 0.67 -8.27; Cu 1.16 -0.77 -10.34; Cu -0.11 1.46 -10.33; Cu -1.32 -0.77 -10.33; N -4.73 0.71 9.54; Cu 2.40 1.39 -10.33; Cu -0.13 -2.99 -10.33; Cu -2.65 1.39 -10.33; N 5.38 0.71 9.54; Cu 2.41 -2.92 -10.33; Cu 1.21 3.61 -10.33; Cu 3.73 -0.77 -10.33; Ta -0.53 -0.77 11.01; Cu -3.89 -0.77 -10.34; Ta 2.00 0.74 11.01; Ta -0.49 2.17 11.01; Ta 2.04 -2.21 11.01; Ta -3.06 0.74 11.01; Cu 4.94 1.46 -10.33; Ta -0.53 -3.64 11.01; Ta -3.02 -2.21 11.01; Ta 4.53 -0.77 11.01; Cu 6.22 -0.77 -10.34; Ta -5.58 -0.77 11.01; Cu 0.00 0.13 -12.40; Cu 1.00 -2.20 -12.40; Cu 2.52 -0.17 -12.40; Cu -2.54 -0.17 -12.40; Cu 1.17 2.17 -12.44; Cu -1.53 2.18 -12.40; Cu -1.36 -2.21 -12.44; Cu 3.53 2.18 -12.40; Cu -0.01 4.21 -12.40; Cu 3.70 -2.21 -12.44; Cu 5.05 0.13 -12.40; Cu -5.06 0.13 -12.40"}, "run_times": ["relaxations with the learned potential PET-MAD, which propose the guest's sites, 3 runs (108 to 147 atoms): 116 to 229 s each on 16 vCPUs (AMD EPYC, Intel Xeon).", "r²SCAN relaxation, 3 runs (108 atoms): 95 to 421 s each on 8 vCPUs (AMD EPYC).", "r²SCAN relaxation, in which at least one calculation stopped for want of memory, 6 runs: 355 to 3,857 s each on 8 vCPUs (AMD EPYC, Intel Xeon, Intel Xeon 6975P-C).", "r²SCAN relaxation, 6 runs (109 to 148 atoms): 261 to 1,630 s each on 16 vCPUs (AMD EPYC, Intel Xeon).", "r²SCAN single point, with a search for lower electronic states, in the DFT code, 3 runs (108 to 147 atoms): 36 to 220 s each on one H200.", "r²SCAN single point, with a search for lower electronic states, in the DFT code, 10 runs (108 to 148 atoms): 30 to 147 s each on one H100.", "PBEsol stresses of the perfect crystal, for its lattice, in the DFT code (1 atoms): 4 s on 16 vCPUs (AMD EPYC).", "PBEsol single point, with a search for lower electronic states, in the DFT code, 2 runs (108 to 147 atoms): 542 to 1,227 s each on 16 vCPUs (AMD EPYC, Intel Xeon).", "PBEsol single point, with a search for lower electronic states, in the DFT code, 2 runs (108 to 147 atoms): 22 to 85 s each on one H200.", "RPBE stresses of the perfect crystal, for its lattice, in the DFT code (1 atoms): 5 s on 16 vCPUs (AMD EPYC).", "RPBE single point, with a search for lower electronic states, in the DFT code, 2 runs (108 to 147 atoms): 786 to 888 s each on 16 vCPUs (AMD EPYC, Intel Xeon).", "RPBE single point, with a search for lower electronic states, in the DFT code, 5 runs (108 to 148 atoms): 30 to 277 s each on one H100.", "r²SCAN relaxation, in which at least one calculation stopped for want of memory, 3 runs: 1,680 to 3,896 s each on 16 vCPUs (Intel Xeon).", "r²SCAN relaxation, 12 runs (147 to 148 atoms): 17 to 62 s each on one H100.", "PBEsol single point, with a search for lower electronic states, in the DFT code, 4 runs (147 to 148 atoms): 35 to 108 s each on one H100.", "r²SCAN single point, with a search for lower electronic states, in the DFT code, in which at least one calculation stopped for want of memory (147 atoms): 4,611 s on 16 vCPUs (AMD EPYC).", "RPBE single point, with a search for lower electronic states, in the DFT code (147 atoms): 85 s on one H200."]}